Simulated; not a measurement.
{"what": "The passage of one Cr atom through graphene with a divacancy whose 4 rim atoms are replaced by N.", "series": ["Metals through graphene with a divacancy whose 4 rim atoms are replaced by N (the metal changes)", "Cr through openings in graphene (the opening changes)"], "method": "Plane-wave PAW DFT in our DFT code, with a smooth cutoff about 510 eV, Gaussian smearing of 0.05 eV, a dipole correction and a search for lower electronic states at each minimum and top. Structures, and every value that names no other method, are from r²SCAN+rVV10 on a shifted 2×2 k-mesh, at its own lattice constant. The values of HSE06+rVV10, rev-vdW-DF2, RPBE are single points at those structures, and not their own minima or saddles. HSE06's rVV10 has our DFT code's own fitted damping. RPBE has no dispersion. Each value under energies includes the change that r²SCAN+rVV10 gave on a shifted 4×4 k-mesh. The periodic cell is neutral, with one guest, and the sheet free-standing, with no substrate, metal film or field. Energies are static, with no zero-point or thermal terms, and with collinear spin and no spin–orbit coupling.", "search": "The learned potential PET-MAD-S 1.6 proposed the structures: it dropped the atom on up to ten spots of each face (or of one, where they're alike) and put it at 16 random places in the sheet, all within 2.5 Å of the defect's middle. The minima and tops given here were then relaxed in r²SCAN+rVV10, with every atom free and the cell fixed, the tops by a climbing elastic band. The atom was also dropped into the widest channel in r²SCAN+rVV10 itself. The path is the lowest over all those hops, which may be joined through copies by symmetry. Hops that looked far lower than the highest weren't climbed. No path was tried on which the atom stays behind in place of one of the sheet's, so a lower route may exist.", "lab_check": "The barriers are unchecked, as we found no measured one for a metal's passage through a known opening. Against related measurements, mostly on supported sheets or bulk crystals, r²SCAN+rVV10 missed two of our marks. Taking a top under the free atom's energy plus 0.3 eV as passable, it gave 4 of 5 reported outcomes (3 of them inferred with DFT's help), but not the only one that was blocked, Au at bilayer silica. For K on graphene it gave a binding 46% (0.46 eV) stronger, and a height just over 7% lower, than those on graphite, against marks of 25% and 7%. It met our marks on 6 bond lengths in graphene's holes (1.2% off on average; 4 are EXAFS fits of N-doped carbon powders) and on adatoms' sites and magnetism (5 of 6 right, but not Co's site).", "known_errors": "The search can miss a lower path or minimum. A second one, with other random starts and twice the effort, moved 5 of 58 random cases' barriers by over 0.1 eV: one down by 0.4 eV (53%), and four up by 8 to 14%. Another learned potential led DFT to a barrier over 0.1 eV lower in 2 of 27 (by 4 to 5%), and to such a deeper minimum in 1 of 28 (by 7% of its binding). Cells about twice as large moved 10 barriers by 0.05 eV on average (1.5% of their mean, but 45% of the smallest), and their binding energies by up to 7%, though the cases that depend most on the k-mesh weren't among them. In 4 cases VASP, on the same structures, differed by up to 0.02 eV in the barrier (at most 8%) and up to 0.13 eV in the binding energy (29% of that one).", "definitions": "A minimum counts if the guest has pulled none of the sheet's atoms from its place and lies within 3.3 Å of the defect's axis, or else only where no other was found. A landing is the lowest such one that an atom dropped from that side relaxed into, which can lie within the sheet, or at which the proposed paths stopped at over 0.5 Å from the middle on that side, if the way from there has the same top. A barrier is the path's top over that landing, so it leaves out the energy to get away again afterwards. The binding energy is the free atom's and the empty sheet's, less that of the deepest minimum that counts, which needn't lie on the path. A height is over the sheet's middle plane, as that lies about the atom. The solid metal is antiferromagnetic bcc Cr.", "empty_sheet": {"cell": "C66N4", "unstrained_lattice_constant_A": 2.455, "faces_are_alike": true, "widest_straight_channel_radius_to_the_nuclei_A": 1.92, "buckling_A": 0.3, "cell_moment_muB": {"r²SCAN+rVV10": 0.0, "HSE06+rVV10": 0.0, "rev-vdW-DF2": 0.0, "RPBE": 0.0}, "work_function_of_the_upper_face_eV": 4.51, "about": "This is the lowest form that was found from starts near the plain cut. One whose atoms have hopped to other sites could be lower.", "largest_move_as_the_opening_relaxed_A": 0.17}, "free_atom_moment_muB": {"r²SCAN+rVV10": 6.0, "HSE06+rVV10": 6.0, "rev-vdW-DF2": 6.0, "RPBE": 6.0}, "outcome": "From above the atom relaxes as far as it does from below, so no barrier was found on the way in. What holds it back is the depth of its minimum. In r²SCAN+rVV10 the opening holds the atom 6.6 eV more tightly than the perfect sheet does, so getting away costs more than passing.", "energies": {"barrier_from_above_eV": {"r²SCAN+rVV10": 0.0}, "binding_energy_eV": {"r²SCAN+rVV10": 7.06, "HSE06+rVV10": 6.92, "rev-vdW-DF2": 6.9, "RPBE": 5.91}, "deepest_minimum_over_the_solid_metal_eV": {"r²SCAN+rVV10": -3.31}, "deepest_minimum_over_an_adatom_on_the_perfect_sheet_eV": {"r²SCAN+rVV10": -6.64, "HSE06+rVV10": -6.67, "rev-vdW-DF2": -6.49, "RPBE": -5.95}}, "agreement": {"binding_energy": "The 4 functionals span 1.15 eV (16% of r²SCAN+rVV10's value), and agree on the sign."}, "landing_from_above": {"height_A": -0.0, "nearest_neighbours_A": {"N": [1.94, 1.94, 1.94, 1.94]}, "guest_hirshfeld_moment_muB": 3.5, "guest_bader_charge_e": 1.41, "largest_move_of_a_sheet_atom_A": 0.15, "cell_moment_muB": {"r²SCAN+rVV10": 4.0, "HSE06+rVV10": 4.0, "rev-vdW-DF2": 4.0, "RPBE": 4.0}, "about_the_moments": "On the finer k-mesh r²SCAN+rVV10 gives the cell 3.79 μB, so these moments, and the splitting of any levels, come partly from the coarser one.", "work_function_of_the_upper_face_eV": 4.12}, "structures": {"about": "Cartesian positions in Å, from r²SCAN+rVV10, of the guest and of 24 of the sheet's atoms about its way.", "cell": [[14.728, 0.0, 0.0], [-7.364, 12.755, 0.0], [0.0, 0.0, 14.0]], "empty": ["C -1.75 2.47 -0.07", "N -0.57 1.83 -0.15", "C -1.82 3.90 -0.04", "C 1.82 -3.90 0.04", "N 0.57 -1.83 0.15", "C 1.75 -2.47 0.06", "N 1.87 0.43 -0.15", "C 3.02 -0.27 -0.07", "C 0.58 2.49 -0.12", "C 1.87 1.75 -0.12", "C 0.62 3.91 -0.06", "C 2.99 -1.72 0.00", "C 4.29 0.38 -0.04", "C 3.08 2.50 -0.06", "C -4.29 -0.38 0.04", "C -4.30 -1.79 0.05", "C -3.08 -2.50 0.06", "C -3.02 0.27 0.06", "N -1.87 -0.43 0.15", "C -2.99 1.72 0.00", "C -0.62 -3.91 0.06", "C 0.60 -4.62 0.04", "C -1.87 -1.75 0.12", "C -0.58 -2.49 0.12"], "landing_from_above": ["Cr 0.00 0.00 0.00", "C -1.75 2.48 -0.01", "N -0.54 1.86 -0.01", "C -1.81 3.90 -0.01", "C 1.81 -3.90 0.01", "N 0.54 -1.86 0.02", "C 1.75 -2.48 0.01", "N 1.88 0.47 -0.01", "C 3.02 -0.28 -0.01", "C 0.64 2.55 -0.02", "C 1.89 1.84 -0.02", "C 0.64 3.95 -0.02", "C 2.98 -1.72 0.00", "C 4.28 0.38 -0.01", "C 3.10 2.53 -0.02", "C -4.28 -0.38 0.01", "C -4.31 -1.80 0.01", "C -3.10 -2.53 0.02", "C -3.02 0.28 0.01", "N -1.88 -0.47 0.02", "C -2.98 1.72 0.00", "C -0.64 -3.95 0.02", "C 0.60 -4.63 0.01", "C -1.89 -1.84 0.02", "C -0.64 -2.55 0.02"]}, "run_times": ["relaxation with r²SCAN+rVV10 in our DFT code (2 atoms): 4 s on 8 vCPUs (AMD EPYC).", "starting structures, relaxed by the learned potential PET-MAD-S 1.6 (70 atoms): 80 s on 4 vCPUs (AMD EPYC).", "r²SCAN+rVV10 relaxations in our DFT code, with searches for lower electronic states, 8 runs (70 to 71 atoms): 123 to 378 s each on 16 vCPUs (AMD EPYC).", "a search for resting places and paths, by the learned potential PET-MAD-S 1.6 (71 atoms): 155 s on 8 vCPUs (AMD EPYC).", "single points in our DFT code, with searches for lower electronic states, by r²SCAN+rVV10, rev-vdW-DF2, RPBE, 3 runs (1 to 71 atoms): 37 to 377 s each on 16 vCPUs (AMD EPYC).", "HSE06+rVV10 single point in our DFT code, started from r²SCAN+rVV10's, with searches for lower electronic states, 2 runs (70 to 71 atoms): 24 to 43 s each on one H200.", "HSE06+rVV10 single point in our DFT code, started from r²SCAN+rVV10's, with searches for lower electronic states (1 atoms): 13 s on one H100.", "r²SCAN+rVV10 relaxation of the solid metal in our DFT code (2 atoms): 12 s on 8 vCPUs (AMD EPYC)."]}